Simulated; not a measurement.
{"formula": "Pt2Cu5Ga", "space_group": "Pbam", "property": "optical response and colour of a metal", "method": {"name": "r²SCAN", "program": "dft", "known_error": "In our tests on 21 metals, its reflectance near 633 nm missed the measured one by 4 percentage points in the median, but by 19 to 28 in copper, TiN and AuAl₂, and in an earlier test by 38 in VN."}, "notes": ["The spectrum is that of independent particles, without local fields or spin–orbit coupling. The free electrons' damping isn't calculated, but taken as 0.1 eV. The transitions between bands are smeared by 0.1 eV, and their lifetimes, which would smooth peaks and dips, are left out.", "A reflectance is a flat surface's at normal incidence, and the colour is that of its mirror reflection in daylight. They and ε are means over polarisations. The film is free-standing and has that mean ε, and the sunlight is AM1.5G. The sphere is far smaller than the wavelength, and a value for a range is a mean over photon energy.", "r²SCAN puts the filled d bands of Cu too high, so any transitions from them begin too low, in a true metal by some tenths of an eV.", "The lowest plasmon is taken as the first energy at which ε₁ rises through zero with an ε₂ under 2, or under 5 if that zero is sharp."], "values": {"unscreened_plasma_energy_of_free_electrons_eV": 5.43, "least_unscreened_plasma_energy_over_polarisations_eV": 5.16, "polarisation_of_plasmon_and_onset": "along c", "lowest_plasmon_eV": null, "interband_onset_eV": null, "reflectance_percent": {"450 nm": 57, "550 nm": 61, "633 nm": 67, "650 nm": 68}, "permittivity_at_633_nm": {"ε1": -11, "ε2": 16}, "interband_ε2": {"0.5 eV": 61, "0.75 eV": 71, "1 eV": 63, "1.25 eV": 35, "1.5 eV": 25, "2 eV": 15, "3 eV": 9.8, "5 eV": 5.5}, "plasmonic_quality_−ε1/ε2_at_633_nm": 0.69, "colour_CIELAB": {"L*": 83, "a*": 2, "b*": 5, "C*": 5}, "sunlight_absorbed_by_an_opaque_piece_percent": 31, "daylight_through_a_10_nm_film_percent": 28, "width_of_hyperbolic_range_eV": 0.0, "absorption_of_a_small_sphere_in_water_um2_per_um3": {"400 to 700 nm": 20, "700 to 1350 nm": 3.4}, "mean_interband_ε2_from_800_to_2500_nm": 53}, "structure": {"cell": {"a": 5.262, "b": 10.514, "c": 3.696}, "sites": [["Pt", "4g", 0.2324, 0.3792, 0], ["Cu", "2b", 0, 0, 0.5], ["Cu", "4g", 0.2289, 0.1309, 0], ["Cu", "4h", 0.0188, 0.7518, 0.5], ["Ga", "2d", 0, 0.5, 0.5]], "relaxed_in": "r²SCAN", "starting_structure": "a calculated one from the Alexandria database"}, "ground_state": {"method": "r²SCAN", "program": "dft", "energy_above_hull_meV_per_atom": 0, "magnetic_order": "none"}, "notes_on_the_results": {"notes": ["The free electrons' plasma energy is 5.43 eV (5.2 along a, 5.3 along b and 5.8 along c). The plasmon is given for light polarised along c, where the crystal conducts best. That polarisation's ε₁ first rises through zero at 5.08 eV, but with an ε₂ of 5.6 that is too damped to count as a plasmon. That polarisation has no plasmon up to 24 eV.", "Up to 8 eV, the mean ε₂ of the transitions between bands has a local peak of 70 at 0.8 eV. For light polarised along c, the ε₂ of the transitions between bands is already over 1 at 0.3 eV, the lowest energy that is looked at, so no onset is given.", "At 633 nm, depending on the polarisation, it reflects 65% along a, 67% along b and 68% along c, a contrast of 3 points.", "The absorption of a small sphere of it in water has no strong, clear peak between 0.5 and 5 eV, but rises to 72 μm² per μm³ by 5 eV. The sphere's plasmon needs ε₁ near −3.5 and a small ε₂.", "From 5.74 eV to 6.24 eV, ε₁ is negative for one polarisation and positive for another, and that is the widest of several such stretches. But to count as hyperbolic it has to be larger in size than ε₂ in both, and no such range is 0.05 eV wide. Within that stretch it comes nearest at 5.83 eV, where ε is 0.41 + 5.8i along a, 0.36 + 5.8i along b and −0.48 + 6.8i along c."]}, "run_times": {"this_property": ["r²SCAN single point with independent-particle optics (16 atoms, 288 k-points, 144-point k-mesh for the optics, 231 bands, k·p interpolation between the k-points): 6.7 min on 4 vCPUs (Intel Xeon)."]}}